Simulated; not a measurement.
{"material": "RuO₂ on β-Ga₂O₃(001)", "family": "contacts to zinc oxide and gallium oxide", "design": {"semiconductor": "beta-Ga2O3", "face": "(001)", "contact": "RuO2"}, "name": "RuO₂ on β-Ga₂O₃(001)", "semiconductor": "beta-Ga2O3", "semiconductor_face": "(001)", "contact": "RuO2", "contact_structure": "rutile type", "contact_space_group": "P4_2/mnm", "spin": "none, so any magnetic order is left out", "terminating_element": null, "segregated_element": null, "method": "Periodic cells of alternating semiconductor and contact, each with two interfaces and its own orientation of the contact, which takes the strain. The learned potential PET-MAD chose each cell's endings and arrangement. The DFT code then relaxed all but the semiconductor's middle in r²SCAN (PAW, 480 eV). A barrier joins r²SCAN's Fermi level to the bulk's HSE06 band edges through the electrostatic potential in that middle. It and the interface energy are means of the cell's two interfaces. The interface energy is against the bulk semiconductor and the strained contact, whose strain energy is the learned potential's, at the chemical potentials given, which are in the middle of any range that is left free, and against the pure element for any added atoms. That with no reservoir has each cell at the potentials that favour it least, of those that the two crystals allow. A relaxation has settled once its forces are under 0.12 eV/Å and the next step promises under 0.03 eV, or once they are under 0.35 eV/Å and two steps have gained under 0.03 eV.", "check_against_measurements": {"summary": "This method failed its comparison with measurements on such contacts. Against published electron barriers of 28 contacts on ZnO and β-Ga₂O₃, it was 0.57 eV off (root mean square), and 0.28 eV too low on average. The difference between two contacts was 0.75 eV off, which is worse than the 0.25 eV of predicting none, as it makes barriers vary with the metal far more than measured ones do. Compounds and interface energies are unchecked. That comparison came before the search was made to favour stoichiometric faces, and a rerun of most of its cases was still worse than predicting none. The calculated gaps of ZnO and β-Ga₂O₃ are only 2.50 and 4.19 eV, against a measured 3.35 (as quoted in Allen's thesis, University of Canterbury, 2008) and 4.88 (as quoted by Mock et al., Physical Review B 96, 245205, 2017), so hole barriers are probably too low. So these values are this method's, and aren't known to be a real contact's.", "properties": {}}, "notes": ["with one cell, the barrier is that of the arrangement found, and another search could give a different one", "every interface is clean and at 0 K; the search lets the outer 3 to 4 Å of each crystal mix, which for a reactive metal can take up most or all of the contact, as that may be only 11 Å thick", "the search is short and can miss the lowest arrangement, and the barriers have no image lowering or band bending", "the k-mesh is shifted to leave out the zone's centre, so states at a band's very edge aren't sampled; a negative barrier means that the Fermi level lies in the band, and its size is rough"], "caution": "Some of these results are doubtful; see the notes after them.", "electron_barrier_eV": 1.81, "hole_barrier_eV": 2.38, "hse06_band_gap_eV": 4.19, "interface_energy_J_per_m2": 1.87, "interface_energy_with_no_reservoir_J_per_m2": 1.87, "values_are": "means over the cells", "cells_without_a_result": 0, "barrier_standard_error_eV": 0.27, "barrier_standard_error_is": "from the 0.27 eV by which such a contact's cells usually scatter", "chemical_potentials_against_the_elements_eV": {"Ga": -3.89, "O": -0.89, "Ru": -1.77}, "cells": [{"contact_face": "(100)", "contact_strains_percent": [1.7, -1.4], "area_angstrom2": 55.9, "formula": "Ga60O130Ru20", "electron_barrier_eV": 1.81, "hole_barrier_eV": 2.38, "interface_energy_J_per_m2": 1.87, "k_mesh": [4, 4, 1], "largest_force_eV_per_angstrom": 0.216, "relaxation_settled": true, "thickest_mixed_layer_angstrom": 0.0, "contact_atoms": 68, "contact_atoms_over_3.6_angstrom_from_the_semiconductors": 40, "structure_from_the_learned_potential": {"lattice_angstrom": [[4.557, 6.128, 0.0], [-4.557, 6.128, 0.0], [1.725, -0.666, 39.701]], "species": ["O", "O", "O", "O", "O", "O", "O", "O", "Ru", "Ru", "Ru", "Ru", "O", "O", "O", "O", "O", "O", "O", "O", "Ga", "Ga", "Ga", "Ga", "Ga", "O", "Ga", "O", "O", "O", "O", "O", "O", "O", "Ga", "Ga", "Ga", "O", "O", "Ga", "O", "Ga", "Ga", "O", "O", "O", "O", "O", "O", "Ga", "Ga", "Ga", "O", "O", "O", "Ga", "Ga", "Ga", "O", "O", "O", "O", "O", "O", "Ga", "Ga", "Ga", "O", "O", "O", "Ga", "Ga", "Ga", "O", "O", "O", "O", "O", "O", "Ga", "Ga", "Ga", "O", "O", "O", "Ga", "Ga", "Ga", "O", "O", "O", "O", "O", "O", "Ga", "Ga", "Ga", "O", "O", "O", "Ga", "Ga", "Ga", "O", "O", "O", "O", "O", "O", "Ga", "Ga", "Ga", "O", "O", "O", "Ga", "Ga", "Ga", "O", "O", "O", "O", "O", "O", "Ga", "Ga", "Ga", "O", "O", "O", "Ga", "Ga", "Ga", "O", "O", "O", "O", "O", "O", "Ga", "Ga", "O", "Ga", "O", "O", "Ga", "Ga", "Ga", "O", "O", "O", "O", "O", "O", "O", "Ga", "O", "Ga", "Ga", "Ga", "Ga", "Ga", "O", "O", "O", "O", "O", "O", "O", "O", "Ru", "Ru", "Ru", "Ru", "O", "O", "O", "O", "O", "O", "O", "O", "Ru", "Ru", "Ru", "Ru", "O", "O", "O", "O", "O", "O", "O", "O", "Ru", "Ru", "Ru", "Ru", "O", "O", "O", "O", "O", "O", "O", "O", "Ru", "Ru", "Ru", "Ru"], "cartesian_positions_angstrom": [[2.045, 8.183, -16.849], [2.004, 5.047, -16.814], [-2.515, 5.105, -16.692], [-2.531, 8.101, -16.695], [-0.227, 6.605, -16.262], [-0.239, 9.769, -16.244], [-0.33, 0.473, -16.246], [-0.216, 3.474, -16.103], [0.696, 8.168, -15.505], [0.719, 5.11, -15.386], [0.647, 11.318, -15.322], [0.73, 1.828, -15.264], [1.647, 6.662, -14.855], [1.636, 9.749, -14.532], [1.484, 3.442, -14.326], [-2.858, 6.457, -14.257], [-0.412, 8.279, -14.032], [3.728, 5.171, -13.717], [-0.292, 5.3, -13.651], [-0.157, 1.731, -13.126], [-1.482, 9.583, -13.048], [0.078, 3.679, -12.807], [1.521, 9.348, -12.74], [3.067, 6.506, -12.605], [-0.202, 6.83, -12.545], [1.553, 7.509, -12.516], [-3.205, 6.836, -12.424], [-1.747, 7.85, -12.185], [-1.53, 3.8, -11.822], [1.611, 4.038, -11.81], [0.041, 9.848, -11.782], [3.103, 6.221, -10.749], [-3.138, 6.132, -10.73], [-0.06, 6.231, -10.728], [1.591, 3.367, -10.084], [-1.482, 3.313, -10.025], [0.017, 9.424, -9.999], [0.067, 2.338, -9.989], [1.557, 8.45, -9.8], [1.511, 6.533, -9.633], [-1.514, 8.488, -9.651], [-1.542, 6.558, -9.557], [-0.017, 0.418, -9.504], [1.53, 4.72, -8.83], [-1.528, 4.693, -8.819], [0.001, 10.802, -8.778], [3.062, 6.748, -8.134], [-3.045, 6.734, -8.13], [-0.006, 6.735, -8.115], [0.003, 4.885, -7.405], [3.04, 4.868, -7.39], [-3.045, 4.857, -7.385], [0.0, 2.945, -7.165], [1.514, 9.069, -7.092], [-1.519, 9.09, -7.031], [-3.038, 8.075, -6.81], [3.039, 8.072, -6.808], [-0.006, 8.058, -6.801], [-1.52, 5.222, -6.258], [0.001, 11.378, -6.246], [1.519, 5.234, -6.256], [3.041, 7.618, -5.034], [0.002, 7.599, -5.024], [-3.044, 7.612, -5.035], [-1.519, 4.751, -4.484], [0.0, 10.878, -4.484], [1.519, 4.751, -4.484], [-1.519, 9.885, -4.196], [0.0, 3.757, -4.196], [1.519, 9.885, -4.196], [-1.519, 7.976, -3.866], [0.0, 1.848, -3.866], [1.519, 7.976, -3.866], [-1.519, 6.085, -3.178], [0.0, 12.213, -3.178], [1.519, 6.085, -3.178], [3.038, 8.141, -2.462], [0.0, 8.141, -2.462], [-3.038, 8.141, -2.462], [3.038, 6.251, -1.775], [0.0, 6.251, -1.775], [-3.038, 6.251, -1.775], [3.038, 4.341, -1.445], [0.0, 4.341, -1.445], [-3.038, 4.341, -1.445], [-1.519, 3.348, -1.156], [0.0, 9.476, -1.156], [1.519, 3.348, -1.156], [-1.519, 6.604, -0.616], [0.0, 0.476, -0.616], [1.519, 6.604, -0.616], [-1.519, 2.88, 0.616], [0.0, 9.008, 0.616], [1.519, 2.88, 0.616], [-1.519, 6.136, 1.156], [0.0, 0.008, 1.156], [1.519, 6.136, 1.156], [3.038, 5.143, 1.445], [0.0, 5.143, 1.445], [-3.038, 5.143, 1.445], [-1.519, 9.361, 1.775], [0.0, 3.233, 1.775], [1.519, 9.361, 1.775], [-1.519, 7.471, 2.462], [0.0, 1.343, 2.462], [1.519, 7.471, 2.462], [-1.519, 3.399, 3.178], [0.0, 9.527, 3.178], [1.519, 3.399, 3.178], [3.038, 7.636, 3.866], [0.0, 7.636, 3.866], [-3.038, 7.636, 3.866], [3.038, 5.727, 4.196], [0.0, 5.727, 4.196], [-3.038, 5.727, 4.196], [-1.519, 4.734, 4.484], [0.0, 10.861, 4.484], [1.519, 4.734, 4.484], [-1.521, 8.015, 5.024], [-0.003, 1.868, 5.035], [1.525, 8.002, 5.035], [-1.521, 4.236, 6.247], [0.0, 10.393, 6.258], [1.519, 4.251, 6.257], [0.0, 1.412, 6.808], [-1.513, 7.554, 6.8], [1.52, 7.537, 6.81], [0.0, 6.522, 7.029], [-3.032, 6.543, 7.09], [3.038, 6.54, 7.164], [-3.033, 4.627, 7.386], [-0.003, 4.616, 7.39], [3.034, 4.6, 7.405], [-1.514, 8.878, 8.115], [1.526, 8.878, 8.129], [-0.024, 2.736, 8.135], [-1.52, 4.81, 8.777], [0.008, 10.92, 8.819], [1.508, 4.765, 8.831], [-1.503, 2.938, 9.505], [0.023, 9.054, 9.556], [-0.004, 7.124, 9.65], [1.526, 2.95, 9.632], [-3.076, 7.162, 9.798], [2.971, 7.146, 9.991], [-1.535, 6.189, 9.999], [4.521, 6.172, 10.026], [1.448, 6.117, 10.085], [1.618, 9.484, 10.73], [-1.459, 9.383, 10.727], [-0.065, 3.265, 10.75], [-1.56, 5.767, 11.781], [1.427, 5.45, 11.813], [0.012, 11.816, 11.824], [0.229, 7.766, 12.184], [1.688, 8.777, 12.424], [-3.071, 8.106, 12.516], [-1.316, 8.785, 12.544], [-0.026, 2.982, 12.605], [-3.039, 6.267, 12.739], [2.961, 5.808, 12.809], [-0.038, 6.031, 13.048], [3.197, 7.756, 13.127], [-1.232, 10.314, 13.65], [-0.688, 4.315, 13.717], [-1.107, 7.334, 14.032], [1.34, 9.16, 14.253], [1.554, 6.049, 14.328], [-3.159, 5.868, 14.532], [1.388, 2.825, 14.854], [2.307, 7.662, 15.266], [-2.168, 4.298, 15.321], [2.317, 4.38, 15.387], [-2.22, 7.45, 15.503], [3.252, 6.015, 16.107], [-1.187, 2.888, 16.244], [-1.282, 5.85, 16.247], [-1.297, 9.011, 16.265], [1.012, 7.516, 16.699], [0.996, 10.512, 16.694], [1.035, 4.441, 16.819], [-3.56, 7.435, 16.857], [0.122, 5.946, 17.612], [0.123, 9.015, 17.599], [0.051, 12.058, 17.578], [0.11, 2.882, 17.653], [-0.786, 7.477, 18.468], [-0.816, 10.526, 18.46], [-0.796, 1.335, 18.486], [-0.764, 4.437, 18.508], [1.504, 5.966, 18.999], [1.505, 9.007, 18.976], [-3.095, 5.918, 18.974], [1.483, 2.879, 19.006], [2.386, 7.49, 19.872], [-2.177, 4.412, 19.85], [-2.183, 7.462, 19.83], [2.38, 4.412, 19.851], [-1.302, 5.944, 20.727], [-1.302, 8.985, 20.705], [3.276, 5.945, 20.699], [-1.259, 2.905, 20.73], [0.991, 7.474, 21.237], [0.971, 10.513, 21.196], [1.003, 1.359, 21.219], [1.021, 4.425, 21.244], [0.08, 5.936, 22.103], [0.081, 9.004, 22.089], [0.094, 12.067, 22.05], [0.154, 2.892, 22.125]]}, "structure_relaxed_in_r2scan": {"lattice_angstrom": [[4.557, 6.128, 0.0], [-4.557, 6.128, 0.0], [1.614, -0.69, 39.627]], "species": ["O", "O", "O", "O", "O", "O", "O", "O", "Ru", "Ru", "Ru", "Ru", "O", "O", "O", "O", "O", "O", "O", "O", "Ga", "Ga", "Ga", "Ga", "Ga", "O", "Ga", "O", "O", "O", "O", "O", "O", "O", "Ga", "Ga", "Ga", "O", "O", "Ga", "O", "Ga", "Ga", "O", "O", "O", "O", "O", "O", "Ga", "Ga", "Ga", "O", "O", "O", "Ga", "Ga", "Ga", "O", "O", "O", "O", "O", "O", "Ga", "Ga", "Ga", "O", "O", "O", "Ga", "Ga", "Ga", "O", "O", "O", "O", "O", "O", "Ga", "Ga", "Ga", "O", "O", "O", "Ga", "Ga", "Ga", "O", "O", "O", "O", "O", "O", "Ga", "Ga", "Ga", "O", "O", "O", "Ga", "Ga", "Ga", "O", "O", "O", "O", "O", "O", "Ga", "Ga", "Ga", "O", "O", "O", "Ga", "Ga", "Ga", "O", "O", "O", "O", "O", "O", "Ga", "Ga", "Ga", "O", "O", "O", "Ga", "Ga", "Ga", "O", "O", "O", "O", "O", "O", "Ga", "Ga", "O", "Ga", "O", "O", "Ga", "Ga", "Ga", "O", "O", "O", "O", "O", "O", "O", "Ga", "O", "Ga", "Ga", "Ga", "Ga", "Ga", "O", "O", "O", "O", "O", "O", "O", "O", "Ru", "Ru", "Ru", "Ru", "O", "O", "O", "O", "O", "O", "O", "O", "Ru", "Ru", "Ru", "Ru", "O", "O", "O", "O", "O", "O", "O", "O", "Ru", "Ru", "Ru", "Ru", "O", "O", "O", "O", "O", "O", "O", "O", "Ru", "Ru", "Ru", "Ru"], "cartesian_positions_angstrom": [[2.108, 8.186, -16.785], [2.061, 5.058, -16.761], [-2.438, 5.121, -16.664], [-2.455, 8.111, -16.672], [-0.152, 6.62, -16.25], [-0.161, 9.764, -16.224], [-0.272, 0.48, -16.248], [-0.156, 3.485, -16.086], [0.749, 8.164, -15.476], [0.767, 5.107, -15.372], [0.71, 11.352, -15.308], [0.788, 1.799, -15.251], [1.722, 6.657, -14.733], [1.649, 9.761, -14.507], [1.516, 3.436, -14.311], [-2.796, 6.457, -14.22], [-0.399, 8.258, -14.029], [3.775, 5.17, -13.708], [-0.264, 5.288, -13.652], [-0.157, 1.728, -13.133], [-1.462, 9.589, -13.042], [0.092, 3.67, -12.8], [1.524, 9.369, -12.713], [3.01, 6.53, -12.706], [-0.22, 6.835, -12.554], [1.525, 7.547, -12.422], [-3.226, 6.845, -12.399], [-1.76, 7.859, -12.183], [-1.517, 3.798, -11.81], [1.617, 4.041, -11.8], [0.036, 9.852, -11.761], [3.11, 6.245, -10.789], [-3.133, 6.133, -10.715], [-0.074, 6.23, -10.728], [1.596, 3.363, -10.081], [-1.48, 3.301, -10.02], [0.014, 9.412, -9.987], [0.074, 2.336, -9.972], [1.557, 8.449, -9.764], [1.523, 6.524, -9.687], [-1.516, 8.482, -9.639], [-1.541, 6.553, -9.542], [-0.03, 0.408, -9.522], [1.533, 4.725, -8.834], [-1.529, 4.681, -8.81], [-0.005, 10.796, -8.772], [3.068, 6.764, -8.134], [-3.045, 6.746, -8.119], [-0.015, 6.75, -8.109], [0.005, 4.905, -7.412], [3.04, 4.889, -7.397], [-3.043, 4.873, -7.388], [0.002, 2.964, -7.15], [1.512, 9.085, -7.074], [-1.521, 9.108, -7.023], [-3.038, 8.091, -6.81], [3.04, 8.089, -6.812], [-0.008, 8.074, -6.801], [-1.517, 5.224, -6.25], [0.002, 11.378, -6.24], [1.52, 5.239, -6.251], [3.042, 7.629, -5.034], [-0.0, 7.611, -5.021], [-3.044, 7.624, -5.031], [-1.519, 4.751, -4.484], [0.0, 10.878, -4.484], [1.519, 4.751, -4.484], [-1.519, 9.885, -4.196], [0.0, 3.757, -4.196], [1.519, 9.885, -4.196], [-1.519, 7.976, -3.866], [0.0, 1.848, -3.866], [1.519, 7.976, -3.866], [-1.519, 6.085, -3.178], [0.0, 12.213, -3.178], [1.519, 6.085, -3.178], [3.038, 8.141, -2.462], [0.0, 8.141, -2.462], [-3.038, 8.141, -2.462], [3.038, 6.251, -1.775], [0.0, 6.251, -1.775], [-3.038, 6.251, -1.775], [3.038, 4.341, -1.445], [0.0, 4.341, -1.445], [-3.038, 4.341, -1.445], [-1.519, 3.348, -1.156], [0.0, 9.476, -1.156], [1.519, 3.348, -1.156], [-1.519, 6.604, -0.616], [0.0, 0.476, -0.616], [1.519, 6.604, -0.616], [-1.519, 2.88, 0.616], [0.0, 9.008, 0.616], [1.519, 2.88, 0.616], [-1.519, 6.136, 1.156], [0.0, 0.008, 1.156], [1.519, 6.136, 1.156], [3.038, 5.143, 1.445], [0.0, 5.143, 1.445], [-3.038, 5.143, 1.445], [-1.519, 9.361, 1.775], [0.0, 3.233, 1.775], [1.519, 9.361, 1.775], [-1.519, 7.471, 2.462], [0.0, 1.343, 2.462], [1.519, 7.471, 2.462], [-1.519, 3.399, 3.178], [0.0, 9.527, 3.178], [1.519, 3.399, 3.178], [3.038, 7.636, 3.866], [0.0, 7.636, 3.866], [-3.038, 7.636, 3.866], [3.038, 5.727, 4.196], [0.0, 5.727, 4.196], [-3.038, 5.727, 4.196], [-1.519, 4.734, 4.484], [0.0, 10.861, 4.484], [1.519, 4.734, 4.484], [-1.519, 8.002, 5.021], [-0.003, 1.857, 5.032], [1.525, 7.99, 5.031], [-1.52, 4.237, 6.241], [-0.0, 10.388, 6.25], [1.52, 4.248, 6.251], [0.0, 1.396, 6.81], [-1.51, 7.539, 6.8], [1.521, 7.523, 6.809], [0.004, 6.506, 7.024], [-3.03, 6.528, 7.073], [3.038, 6.521, 7.148], [-3.032, 4.613, 7.389], [0.0, 4.598, 7.396], [3.036, 4.582, 7.411], [-1.504, 8.864, 8.109], [1.528, 8.867, 8.118], [-0.027, 2.721, 8.13], [-1.51, 4.817, 8.77], [0.014, 10.931, 8.81], [1.51, 4.764, 8.831], [-1.487, 2.948, 9.516], [0.028, 9.059, 9.545], [0.003, 7.13, 9.633], [1.526, 2.96, 9.672], [-3.069, 7.164, 9.764], [2.972, 7.148, 9.968], [-1.527, 6.2, 9.989], [4.526, 6.184, 10.021], [1.449, 6.123, 10.08], [1.621, 9.483, 10.714], [-1.442, 9.386, 10.725], [-0.063, 3.244, 10.775], [-1.551, 5.765, 11.763], [1.428, 5.444, 11.799], [0.005, 11.819, 11.812], [0.246, 7.756, 12.187], [1.71, 8.772, 12.401], [-3.041, 8.075, 12.438], [-1.295, 8.781, 12.552], [0.025, 2.962, 12.677], [-3.038, 6.25, 12.718], [2.951, 5.818, 12.8], [-0.048, 6.023, 13.045], [3.202, 7.762, 13.122], [-1.243, 10.326, 13.649], [-0.714, 4.312, 13.709], [-1.104, 7.357, 14.027], [1.29, 9.158, 14.224], [1.538, 6.055, 14.31], [-3.154, 5.855, 14.511], [1.342, 2.829, 14.753], [2.27, 7.69, 15.253], [-2.211, 4.264, 15.309], [2.293, 4.381, 15.375], [-2.244, 7.451, 15.481], [3.217, 6.006, 16.089], [-1.226, 2.882, 16.248], [-1.334, 5.847, 16.228], [-1.346, 8.996, 16.253], [0.958, 7.503, 16.675], [0.941, 10.494, 16.666], [1.002, 4.428, 16.768], [-3.6, 7.427, 16.794], [0.08, 5.933, 17.576], [0.078, 8.998, 17.575], [0.022, 12.047, 17.547], [0.082, 2.868, 17.619], [-0.831, 7.464, 18.449], [-0.855, 10.518, 18.435], [-0.831, 1.316, 18.465], [-0.805, 4.426, 18.488], [1.457, 5.953, 18.949], [1.466, 8.996, 18.931], [-3.134, 5.903, 18.926], [1.446, 2.865, 18.954], [2.341, 7.473, 19.829], [-2.221, 4.398, 19.814], [-2.226, 7.451, 19.8], [2.337, 4.398, 19.814], [-1.352, 5.927, 20.699], [-1.343, 8.97, 20.682], [3.226, 5.931, 20.675], [-1.308, 2.893, 20.705], [0.948, 7.459, 21.181], [0.923, 10.497, 21.142], [0.948, 1.351, 21.165], [0.972, 4.406, 21.194], [0.038, 5.926, 22.054], [0.037, 8.99, 22.054], [0.034, 12.054, 22.008], [0.094, 2.877, 22.082]]}}], "notes_on_the_results": {"notes": ["the valence edge is the highest level on the k-mesh, without spin–orbit coupling, so the gap and the hole barrier may be a little over this method's converged values"]}, "run_times": ["structure search with the learned potential PET-MAD, 2 runs (207 to 210 atoms): 1,111 to 1,203 s each on 16 vCPUs (AMD EPYC).", "r²SCAN relaxation (210 atoms): 776 s on 16 vCPUs (Intel Xeon).", "r²SCAN single point (210 atoms): 1,717 s on 16 vCPUs (Intel Xeon)."]}